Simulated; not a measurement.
{"formula": "BaAs2O6", "space_group": "C2/c", "property": "point defect", "of": {"defect": "interstitial O"}, "method": {"name": "HSE06 supercell at one k-point, with the atoms held where r²SCAN left them after a search in PBEsol, and corrected for its size", "program": "VASP 6.6.1, with our DFT code for the band gap and the permittivities, and pydefect 0.10.1 for the correction", "known_error": "This sort of defect wasn't checked systematically, but donors' levels deeper than 0.1 eV were 0.3 eV from measured ones on average, and anion vacancies' 0.5 eV."}, "notes": ["Charges from +2 to −2 were calculated, in a supercell of 72 atoms whose images lie 9.8 Å apart. There, at one mean-value k-point, away from Γ, VASP relaxed 16 defect structures with PBEsol, and then, with r²SCAN, the best at each charge that the defect held. A relaxation stops, often at its first step in the second functional, once it is predicted to gain under 4 meV more in the first or 8 meV in the second, and that gain is counted. One that runs out of steps may have up to 50 meV left. The size correction (after Kumagai and Oba) uses a static permittivity of 9.1 to 10.0 by axis.", "Each charge's spin was chosen at a k-point that splits degenerate levels, and in PBEsol unless another came close there, so a higher one may be the true one. Only its likeliest places were calculated, so a lower one may have been missed. Only the nearest neighbours are listed, so longer bonds may be left out.", "The remaining notes are on the crystal's structure and ground state.", "A real form can lie above another if it is made at high pressure or temperature. DFT can also misrank two forms, as r²SCAN puts rutile above anatase, and hcp Co above bcc.", "The gap in r²SCAN is typically 20 to 30% too narrow, by our tests."], "caution": "Some of these results are doubtful; see the notes after them.", "structure": {"cell": {"a": 7.358, "b": 17.848, "c": 4.991, "beta": 128.47}, "sites": [["Ba", "4e", 0, 0.1442, 0.25], ["As", "4e", 0, 0.5344, 0.25], ["As", "4e", 0, 0.6878, 0.25], ["O", "8f", 0.1443, 0.2678, 0.6459], ["O", "8f", 0.1776, 0.4695, 0.6059], ["O", "8f", 0.1834, 0.3844, 0.0374]], "relaxed_in": "r²SCAN", "starting_structure": "a calculated one from the Materials Project"}, "values": {"host_band_gap_eV": 5.0, "stable_charges": [2, 1, 0, -2], "transition_levels": [{"charges": "+2/+1", "above_valence_band_eV": 0.63, "below_conduction_band_eV": 4.37}, {"charges": "+1/0", "above_valence_band_eV": 1.5, "below_conduction_band_eV": 3.5}, {"charges": "0/-2", "above_valence_band_eV": 2.52, "below_conduction_band_eV": 2.48}]}, "ground_state": {"method": "r²SCAN", "program": "our DFT code", "energy_above_hull_meV_per_atom": 10, "magnetic_order": "none"}, "notes_on_the_results": {"notes": ["VASP then ran HSE06 on five of the defect's structures and on the perfect cell, with the atoms held. Those are the states that were stable in r²SCAN or might become so, and the hybrid hasn't tested any other charge. The valence-band top is the perfect cell's highest level, moved by r²SCAN's step from its k-point to the true top, and the gap of 5.0 eV is HSE06's by our DFT code.", "As the Fermi level rises through the gap, the defect's charge goes from +2 to +1, then 0, then −2. (+2/+1) lies 0.63 eV above the valence-band top and 4.37 eV below the conduction-band bottom. (+1/0) lies 1.50 eV above the valence-band top and 3.50 eV below the conduction-band bottom. (0/−2) lies 2.52 eV above the valence-band top and 2.48 eV below the conduction-band bottom. It takes more than one electron at once (negative U), and there the charge −1 lies 0.17 eV higher.", "Counting from the valence-band top, the study from r²SCAN's energies, in the same gap, has (+2/+1) at 0.56 eV; (+1/0) at 1.54 eV; (0/−1) at 2.36 eV; (−1/−2) at 2.48 eV.", "At a charge of −2, it has 2 As at 1.80 to 1.88 Å, and one O atom has moved 1.2 Å away from it. At a charge of 0, it has 1 O at 1.46 Å, and one O atom has moved 0.7 Å away from it. At a charge of +1, with one unpaired electron and 67% of the atoms' spin on one O, it has 1 O at 1.37 Å. At a charge of +2, it has 2 O at 1.46 Å.", "At a charge of 0, HSE06 leaves a force of 1.3 eV/Å, net of any in the perfect cell, on an atom, so that state might gain up to some tenths of an eV by relaxing.", "At a charge of +2 and 0 at least one starting structure didn't settle, or rearranged the whole cell, and is left out.", "In the study in r²SCAN, the last hole at a charge of +2 is bound hardly more deeply, if at all, than one that traps itself in the perfect crystal, which gains 0.88 eV with its self-interaction avoided. So it may belong or pass to the host, and that charge may not be stable. HSE06 often makes so wide a gap too narrow, by a few tenths of an eV or, in the widest, by over 2 eV, so levels may lie further from one edge or both than is given, and one just inside the true gap may be missed.", "The remaining notes are on the crystal's structure and ground state.", "The crystal lies 10 meV per atom above another structure of this formula, one built by analogy with a form of SrAs₂O₆, in space group P6_3/mcm."]}, "run_times": {"this_property": ["Our DFT code, r²SCAN single point (18 atoms, 36 k-points): 9 s on 4 vCPUs (AMD EPYC).", "Our DFT code, HSE06 single point (18 atoms, 24 k-points): 38 s on 16 vCPUs (AMD EPYC).", "Our DFT code, r²SCAN single point with band energies (18 atoms, 72 k-points, bands at 4 k-points): 16 s on 4 vCPUs (AMD EPYC).", "Our DFT code, r²SCAN DFPT Γ-point phonons, permittivity and Born charges with their ground state (18 atoms, 36 k-points, further k-points of its own for the field's response): 40 s on 16 vCPUs (AMD EPYC).", "pydefect, finite-size charge corrections, 19 runs: 2 to 3 s each on 4 vCPUs, summing to 40 s.", "Its runs, timed or not, include those on the perfect crystal, and the semilocal search for the defect's structures."]}}